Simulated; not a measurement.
{"series": "On surfaces of HfF₄, Sn(acac)₂ hands one acac to a metal atom, and leaves with one of the surface's halogen atoms", "what_changes": "the face or the site", "about": "These values are gathered from the members' own records, and the series may have further members that aren't given here. A pair of members is compared in the methods that have both. The methods disagree on it if two put it in opposite orders, each by more than any stated margin, and it's otherwise too close to tell if one is within that margin. Signs are counted likewise. A percentage is null where the mean size is within the margin. Agreement between methods doesn't show that they're right.", "quantities": [{"quantity": "the reaction energy, in eV", "methods_and_checks": ["A model of a step in thermal atomic layer etching. Materials and reagents are varied systematically, so this pair needn't be a known or workable etch. A star marks what is bound to the surface. Each gas is the one written molecule, though some would condense or form dimers, as those of Al and Ga do strongly. Plane-wave PAW DFT on slabs in the DFT code, with no zero-point terms. A learned potential proposed the structures, r²SCAN+rVV10 converged them, and any other method is a single point on those. This sort missed our check against the temperatures at which chlorosilanes begin to exchange Cl for F on fluoride powders, which tests only an order. Over 14 cases, the path's highest point over the free reagent in r²SCAN+rVV10 put 16 of 22 like pairs (73%) in the measured order, where the mark was 75% and chance gives 50%. No other reagent or sort of surface was tested. Si(CH₃)₄, which doesn't react, lay above SiCl₄ on 5 of the 5 fluorides that have both values, where the mark was 5 of 6. No single step's measured barrier was found. RPBE has no dispersion term, so can put a state that dispersion binds, as it does a large adsorbed molecule, far too high. The methods' agreement is therefore also counted without it. A search with twice the effort and another seed led DFT to a highest saddle or a product over 0.1 eV lower in 8 of 28 repeated cases (by up to 1.19 eV), and to another sort of outcome in 3. On bare oxides alone, it found a lower one in 4 of 7. "], "members": [{"member": "HfF₄(100)", "note": "F* + Sn(acac)₂ → acac* + SnF(acac). acac is acetylacetonate. The surface after is in the lowest form that was found with the ligand on that atom, and not the path's own. Its own record lists a doubt.", "r²SCAN+rVV10": -1.48, "rev-vdW-DF2": -1.26, "RPBE": -0.65, "HSE06-D3(BJ)": -1.46, "ωB97M-V": -1.5}, {"member": "HfF₄(100) with one added HfF₄ unit", "note": "F* + Sn(acac)₂ → acac* + SnF(acac). acac is acetylacetonate. The surfaces before and after are each in the lowest form that was found with the ligand on that atom, and not the path's own. In that form the metal atom has moved by 1.7 Å, and the value includes that. Any moves count from a rebuilt surface, 0.09 eV below the prepared one in r²SCAN+rVV10, in which the Hf atom has 6 F as neighbours. r²SCAN+rVV10 chose those forms, and in rev-vdW-DF2, RPBE and HSE06-D3(BJ) the path's own starting surface is lower. Its own record lists a doubt.", "r²SCAN+rVV10": -1.23, "rev-vdW-DF2": -1.47, "RPBE": -2.04, "HSE06-D3(BJ)": -1.58, "ωB97M-V": -1.21}, {"member": "amorphous HfF₄", "note": "F* + Sn(acac)₂ → acac* + SnF(acac). acac is acetylacetonate. Its own record lists a doubt.", "r²SCAN+rVV10": -1.15, "HSE06-D3(BJ)": -1.22, "rev-vdW-DF2": -1.05, "RPBE": -0.76, "ωB97M-V": -1.15}], "agreement": {"margin": 0.03, "all methods but RPBE": {"on_each_member's_sign": {"agree": 3, "disagree": 0}, "on_each_pair's_order": {"agree": 2, "disagree": 1}}, "all methods": {"on_each_member's_sign": {"agree": 3, "disagree": 0}, "on_each_pair's_order": {"agree": 1, "disagree": 2}}, "rev-vdW-DF2 against r²SCAN+rVV10": {"on_each_member's_sign": {"agree": 3, "disagree": 0}, "on_each_pair's_order": {"agree": 2, "disagree": 1}, "mean_difference": 0.0267, "mean_absolute_difference_as_percent_of_the_mean_size": 14.5, "mean_absolute_difference_in_changes_between_members_as_percent_of_their_mean_size": 139.4}, "HSE06-D3(BJ) against r²SCAN+rVV10": {"on_each_member's_sign": {"agree": 3, "disagree": 0}, "on_each_pair's_order": {"agree": 2, "disagree": 1}, "mean_difference": -0.133, "mean_absolute_difference_as_percent_of_the_mean_size": 11.4, "mean_absolute_difference_in_changes_between_members_as_percent_of_their_mean_size": 112.1}, "ωB97M-V against r²SCAN+rVV10": {"on_each_member's_sign": {"agree": 3, "disagree": 0}, "on_each_pair's_order": {"agree": 3, "disagree": 0}, "mean_difference": 0.0, "mean_absolute_difference_as_percent_of_the_mean_size": 1.0, "mean_absolute_difference_in_changes_between_members_as_percent_of_their_mean_size": 12.1}, "RPBE against r²SCAN+rVV10": {"on_each_member's_sign": {"agree": 3, "disagree": 0}, "on_each_pair's_order": {"agree": 1, "disagree": 2}, "mean_difference": 0.137, "mean_absolute_difference_as_percent_of_the_mean_size": 52.6, "mean_absolute_difference_in_changes_between_members_as_percent_of_their_mean_size": 497.0}}}]}